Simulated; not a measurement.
{"formula": "C32H28N10O4S2", "space_group": "P-1", "property": "electric field gradients and quadrupole couplings", "method": {"name": "r²SCAN+rVV10", "program": "dft", "known_error": "In our tests on 74 crystals, 83 quadrupole couplings of various elements lay typically 10% from the measured ones, and within 25% four times in five, though small ones can be far off."}, "notes": ["The gradients are for atoms at rest. Vzz is the tensor's principal value of largest size. A coupling is the size of eQVzz/h, for the isotope's tabulated quadrupole moment Q (Stone, IAEA, INDC(NDS)-0833, 2021). A site's number counts its element's sites in the structure's order.", "Our tests had no ²H, and no ¹⁴N in a molecule. Where water or a CH₃, NH₃ or NH₄ group turns, a measured coupling is an average, and can be far smaller.", "The remaining notes are on the crystal's structure and ground state.", "In a crystal of molecules, the gap in r²SCAN+rVV10 was typically 35 to 45% narrower than by G₀W₀ in our tests."], "caution": "Some of these results are doubtful; see the notes after them.", "values": {"sites": {"C1": {"Vzz_1e21_V_per_m2": 2.76, "asymmetry": 0.23}, "C2": {"Vzz_1e21_V_per_m2": 1.84, "asymmetry": 0.32}, "C3": {"Vzz_1e21_V_per_m2": 2.9, "asymmetry": 0.24}, "C4": {"Vzz_1e21_V_per_m2": 3.34, "asymmetry": 0.22}, "C5": {"Vzz_1e21_V_per_m2": 2.7, "asymmetry": 0.75}, "C6": {"Vzz_1e21_V_per_m2": 3.25, "asymmetry": 0.64}, "C7": {"Vzz_1e21_V_per_m2": 3.14, "asymmetry": 0.59}, "C8": {"Vzz_1e21_V_per_m2": 3.29, "asymmetry": 0.74}, "C9": {"Vzz_1e21_V_per_m2": 1.67, "asymmetry": 0.89}, "C10": {"Vzz_1e21_V_per_m2": 3.69, "asymmetry": 0.47}, "C11": {"Vzz_1e21_V_per_m2": 2.06, "asymmetry": 0.55}, "C12": {"Vzz_1e21_V_per_m2": 2.23, "asymmetry": 0.08}, "C13": {"Vzz_1e21_V_per_m2": 4.17, "asymmetry": 0.6}, "C14": {"Vzz_1e21_V_per_m2": -2.19, "asymmetry": 0.23}, "C15": {"Vzz_1e21_V_per_m2": 1.71, "asymmetry": 0.3}, "C16": {"Vzz_1e21_V_per_m2": 3.28, "asymmetry": 0.19}, "H1": {"Vzz_1e21_V_per_m2": 2.29, "asymmetry": 0.28, "isotope": "2H", "quadrupole_coupling_size_MHz": 0.158, "highest_NQR_line_MHz": 0.13}, "H2": {"Vzz_1e21_V_per_m2": 2.67, "asymmetry": 0.06, "isotope": "2H", "quadrupole_coupling_size_MHz": 0.184, "highest_NQR_line_MHz": 0.141}, "H3": {"Vzz_1e21_V_per_m2": 2.88, "asymmetry": 0.08, "isotope": "2H", "quadrupole_coupling_size_MHz": 0.199, "highest_NQR_line_MHz": 0.153}, "H4": {"Vzz_1e21_V_per_m2": 2.91, "asymmetry": 0.05, "isotope": "2H", "quadrupole_coupling_size_MHz": 0.201, "highest_NQR_line_MHz": 0.153}, "H5": {"Vzz_1e21_V_per_m2": 3.57, "asymmetry": 0.18, "isotope": "2H", "quadrupole_coupling_size_MHz": 0.247, "highest_NQR_line_MHz": 0.196}, "H6": {"Vzz_1e21_V_per_m2": 2.87, "asymmetry": 0.06, "isotope": "2H", "quadrupole_coupling_size_MHz": 0.198, "highest_NQR_line_MHz": 0.151}, "H7": {"Vzz_1e21_V_per_m2": 2.81, "asymmetry": 0.06, "isotope": "2H", "quadrupole_coupling_size_MHz": 0.194, "highest_NQR_line_MHz": 0.149}, "H8": {"Vzz_1e21_V_per_m2": 2.67, "asymmetry": 0.08, "isotope": "2H", "quadrupole_coupling_size_MHz": 0.184, "highest_NQR_line_MHz": 0.142}, "H9": {"Vzz_1e21_V_per_m2": 2.87, "asymmetry": 0.08, "isotope": "2H", "quadrupole_coupling_size_MHz": 0.198, "highest_NQR_line_MHz": 0.153}, "H10": {"Vzz_1e21_V_per_m2": 2.78, "asymmetry": 0.07, "isotope": "2H", "quadrupole_coupling_size_MHz": 0.192, "highest_NQR_line_MHz": 0.148}, "H11": {"Vzz_1e21_V_per_m2": 2.76, "asymmetry": 0.05, "isotope": "2H", "quadrupole_coupling_size_MHz": 0.191, "highest_NQR_line_MHz": 0.146}, "H12": {"Vzz_1e21_V_per_m2": 3.05, "asymmetry": 0.18, "isotope": "2H", "quadrupole_coupling_size_MHz": 0.211, "highest_NQR_line_MHz": 0.168}, "H13": {"Vzz_1e21_V_per_m2": 2.86, "asymmetry": 0.05, "isotope": "2H", "quadrupole_coupling_size_MHz": 0.198, "highest_NQR_line_MHz": 0.151}, "H14": {"Vzz_1e21_V_per_m2": 2.88, "asymmetry": 0.09, "isotope": "2H", "quadrupole_coupling_size_MHz": 0.199, "highest_NQR_line_MHz": 0.153}, "O1": {"Vzz_1e21_V_per_m2": 12.3, "asymmetry": 0.07, "isotope": "17O", "quadrupole_coupling_size_MHz": 7.59, "highest_NQR_line_MHz": 2.27}, "O2": {"Vzz_1e21_V_per_m2": 11.5, "asymmetry": 0.16, "isotope": "17O", "quadrupole_coupling_size_MHz": 7.11, "highest_NQR_line_MHz": 2.12}, "N1": {"Vzz_1e21_V_per_m2": -8.48, "asymmetry": 0.51, "Vzz_axis": "at 85° to the line to its nearest atom, an H", "isotope": "14N", "quadrupole_coupling_size_MHz": 4.19, "highest_NQR_line_MHz": 3.67}, "N2": {"Vzz_1e21_V_per_m2": -7.63, "asymmetry": 0.34, "Vzz_axis": "at 79° to the line to its nearest atom, an H", "isotope": "14N", "quadrupole_coupling_size_MHz": 3.77, "highest_NQR_line_MHz": 3.15}, "N3": {"Vzz_1e21_V_per_m2": -7.66, "asymmetry": 0.05, "Vzz_axis": "at 56° to its shortest bond (to C)", "isotope": "14N", "quadrupole_coupling_size_MHz": 3.78, "highest_NQR_line_MHz": 2.89}, "N4": {"Vzz_1e21_V_per_m2": -9.17, "asymmetry": 0.29, "Vzz_axis": "at 59° to its shortest bond (to C)", "isotope": "14N", "quadrupole_coupling_size_MHz": 4.53, "highest_NQR_line_MHz": 3.73}, "N5": {"Vzz_1e21_V_per_m2": -8.85, "asymmetry": 0.04, "Vzz_axis": "at 56° to its shortest bond (to C)", "isotope": "14N", "quadrupole_coupling_size_MHz": 4.38, "highest_NQR_line_MHz": 3.32}, "S": {"Vzz_1e21_V_per_m2": 6.08, "asymmetry": 0.26, "isotope": "33S", "quadrupole_coupling_size_MHz": 10.2, "highest_NQR_line_MHz": 5.16}}}, "structure": {"cell": {"a": 5.536, "b": 7.968, "c": 17.574, "alpha": 81.03, "beta": 84.57, "gamma": 78.04}, "sites": [["C", "2i", 0.0274, 0.2657, 0.4835], ["C", "2i", 0.052, 0.621, 0.7645], ["C", "2i", 0.0514, 0.0828, 0.6056], ["C", "2i", 0.0605, 0.7649, 0.798], ["C", "2i", 0.1614, 0.1291, 0.5323], ["C", "2i", 0.1792, 0.8253, 0.3729], ["C", "2i", 0.2034, 0.6519, 0.4898], ["C", "2i", 0.2418, 0.5576, 0.7106], ["C", "2i", 0.2649, 0.8453, 0.7807], ["C", "2i", 0.2928, 0.3349, 0.0165], ["C", "2i", 0.3558, 0.8623, 0.9607], ["C", "2i", 0.3743, 0.3747, 0.9401], ["C", "2i", 0.3928, 0.7141, 0.0821], ["C", "2i", 0.3979, 0.0391, 0.509], ["C", "2i", 0.4453, 0.6415, 0.6939], ["C", "2i", 0.4576, 0.7824, 0.7292], ["H", "2i", 0.0402, 0.0502, 0.9336], ["H", "2i", 0.0933, 0.1838, 0.1635], ["H", "2i", 0.105, 0.4427, 0.2221], ["H", "2i", 0.1006, 0.3067, 0.4259], ["H", "2i", 0.1181, 0.3405, 0.7002], ["H", "2i", 0.1459, 0.9766, 0.6449], ["H", "2i", 0.1139, 0.3987, 0.0394], ["H", "2i", 0.2651, 0.8568, 0.3157], ["H", "2i", 0.2652, 0.4689, 0.8992], ["H", "2i", 0.3089, 0.5459, 0.527], ["H", "2i", 0.3119, 0.6933, 0.1406], ["H", "2i", 0.3754, 0.3741, 0.6404], ["H", "2i", 0.3854, 0.1541, 0.2834], ["H", "2i", 0.4067, 0.4081, 0.3465], ["O", "2i", 0.0504, 0.1635, 0.7975], ["O", "2i", 0.5064, 0.0794, 0.7998], ["N", "2i", 0.2131, 0.988, 0.9124], ["N", "2i", 0.2235, 0.4244, 0.6734], ["N", "2i", 0.2559, 0.8318, 0.033], ["N", "2i", 0.3067, 0.6941, 0.4194], ["N", "2i", 0.4247, 0.2173, 0.0669], ["S", "2i", 0.2676, 0.0343, 0.8181]], "relaxed_in": "r²SCAN+rVV10", "starting_structure": "a measured one from the Crystallography Open Database"}, "ground_state": {"method": "r²SCAN+rVV10", "program": "dft", "energy_above_hull_meV_per_atom": 255, "magnetic_order": "none"}, "notes_on_the_results": {"notes": ["By Löwdin's projections, N1's p orbital along the axis of Vzz holds 1.69 electrons, and the two across it 1.27 each on average; N4's p orbital along the axis of Vzz holds 1.60 electrons, and the two across it 1.15 each on average; N5's p orbital along the axis of Vzz holds 1.61 electrons, and the two across it 1.17 each on average. These counts move charge from anions to cations, so they compare only between sites with like neighbours, and to about 0.03 electron. In our tests such counts followed large changes of a gradient, but not always those of about 10%.", "Where the asymmetry is near 1, Vzz's sign and axis say little.", "The remaining notes are on the crystal's structure and ground state.", "Its volume ends 6% smaller than in the measured structure from which it began. The calculation leaves out thermal and zero-point expansion."]}, "run_times": {"this_property": ["r²SCAN+rVV10 single point with electric field gradients (76 atoms, 60 k-points): 41 s on 16 vCPUs (Intel Xeon).", "r²SCAN+rVV10 single point (76 atoms, 60 k-points): 1.7 min on 16 vCPUs (Intel Xeon).", "Together these used 38 vCPU-minutes."]}}